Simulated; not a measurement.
{"formula": "CaPdCu4", "space_group": "P-6m2", "property": "optical response and colour of a metal", "method": {"name": "r²SCAN", "program": "dft", "known_error": "In our tests on 21 metals, its reflectance near 633 nm missed the measured one by 4 percentage points in the median, but by 19 to 28 in copper, TiN and AuAl₂, and in an earlier test by 38 in VN."}, "notes": ["The spectrum is that of independent particles, without local fields or spin–orbit coupling. The free electrons' damping isn't calculated, but taken as 0.1 eV. The transitions between bands are smeared by 0.1 eV, and their lifetimes, which would smooth peaks and dips, are left out.", "A reflectance is a flat surface's at normal incidence, and the colour is that of its mirror reflection in daylight. They and ε are means over polarisations. The film is free-standing and has that mean ε, and the sunlight is AM1.5G. The sphere is far smaller than the wavelength, and a value for a range is a mean over photon energy.", "r²SCAN puts the filled d bands of Cu too high, so any transitions from them begin too low, in a true metal by some tenths of an eV.", "The lowest plasmon is taken as the first energy at which ε₁ rises through zero with an ε₂ under 2, or under 5 if that zero is sharp. The strongest peak of energy loss can lie far higher."], "structure": {"cell": {"a": 5.067, "c": 4.134}, "sites": [["Ca", "1a", 0, 0, 0], ["Pd", "1c", "1/3", "2/3", 0], ["Cu", "1e", "2/3", "1/3", 0], ["Cu", "3k", 0.5038, 0.4962, 0.5]], "relaxed_in": "r²SCAN", "starting_structure": "a calculated one, made by putting other elements into a structure from the Materials Project or the Crystallography Open Database and relaxing it with the learned potential PET-OMat"}, "values": {"unscreened_plasma_energy_of_free_electrons_eV": 5.42, "least_unscreened_plasma_energy_over_polarisations_eV": 5.26, "polarisation_of_plasmon_and_onset": "none, as they are those of the mean ε", "lowest_plasmon_eV": 7.71, "interband_onset_eV": null, "reflectance_percent": {"450 nm": 50, "550 nm": 56, "633 nm": 63, "650 nm": 65}, "permittivity_at_633_nm": {"ε1": -8.4, "ε2": 11}, "interband_ε2": {"0.5 eV": 84, "0.75 eV": 28, "1 eV": 40, "1.25 eV": 22, "1.5 eV": 15, "2 eV": 11, "3 eV": 9.0, "5 eV": 4.4}, "plasmonic_quality_−ε1/ε2_at_633_nm": 0.75, "colour_CIELAB": {"L*": 80, "a*": 3, "b*": 6, "C*": 6}, "sunlight_absorbed_by_an_opaque_piece_percent": 33, "daylight_through_a_10_nm_film_percent": 36, "width_of_hyperbolic_range_eV": 0.0, "absorption_of_a_small_sphere_in_water_um2_per_um3": {"400 to 700 nm": 24, "700 to 1350 nm": 4.8}, "mean_interband_ε2_from_800_to_2500_nm": 31}, "ground_state": {"method": "r²SCAN", "program": "dft", "energy_above_hull_meV_per_atom": 0, "magnetic_order": "none"}, "notes_on_the_results": {"notes": ["The free electrons' plasma energy is 5.42 eV (5.3 across c and 5.7 along c). With the transitions between bands, the lowest plasmon lies at 7.71 eV, where the mean ε₁ rises through zero and ε₂, with the free electrons' part, is 1.7. By axis, the lowest plasmons are: none under 8 eV across c and 7.29 eV along c.", "The mean ε₂ of the transitions between bands is already over 1 at 0.3 eV, the lowest energy that is looked at, so no onset is given. A clear window, in which it stays under 1 just above the plasmon, is looked for only where the plasmon lies under 5 eV.", "At 633 nm, by axis, ε is −6.7 + 11i across c and −12 + 11i along c. Depending on the polarisation, it reflects 59% across c and 71% along c, a contrast of 11 points by the unrounded values.", "The absorption of a small sphere of it in water has no strong, clear peak between 0.5 and 5 eV, but rises to 108 μm² per μm³ by 5 eV. The sphere's plasmon needs ε₁ near −3.5 and a small ε₂.", "From 7.30 eV to 8 eV, the highest that is looked at, ε₁ is negative for one polarisation and positive for another. But to count as hyperbolic it has to be larger in size than ε₂ in both, and no such range is 0.05 eV wide. Within that stretch it comes nearest at 7.61 eV, where ε is −0.48 + 1.9i across c and 0.32 + 1.2i along c."]}, "run_times": {"this_property": ["r²SCAN single point with independent-particle optics (6 atoms, 891 k-points, 39 empty bands): 30 min on 4 vCPUs (AMD EPYC)."]}}